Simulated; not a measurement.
{"material": "I4/mmm TaNi₂(001) on Pa-3 CuS₂(100)", "family": "joints between two conductors", "design": {"substrate": "CuS2", "film": "TaNi2", "fit": 1}, "method": "One abrupt interface between two stoichiometric slabs in vacuum, at 0 K, with the film strained to the substrate. Indices are on the axes of each space group's standard setting. Each crystal was relaxed beforehand in r²SCAN+rVV10 in VASP. The learned potential PET-MAD ranked its faces and endings, and with D3 chose the arrangement, and but for magnetic metals and some other magnets set the film's thinning and inner displacements and each slab's far face, which DFT holds as they are. r²SCAN+rVV10 in our DFT code (PAW, 480 eV, dipole correction) relaxed up to 6 Å on each side of the interface, and the same atoms of each slab alone, for up to three pairs of endings. The values are those of the pair with the highest work of separation less the cost of its two cuts, which is the potential's less what the bare slabs gain in DFT.", "check_against_measurements": {"summary": "The works were compared with published values for 30 pairs. The 6 pairs of solid elements, whose values rest on estimated surface energies, were 0.27 J/m² off (root mean square), but the 24 of a metal on a carbide, nitride or boride, mostly measured as liquid drops and then raised by 28% (the median by which the solid metals' calculated surface energies exceed their liquids' measured surface tensions), were 1.3 J/m² too high on average, and their differences hardly beat predicting none (1.15 against 1.26 J/m²). The work functions of 41 faces, nearly all of elements, were 0.31 eV off, and 0.11 eV too low on average. Works between other compounds, and the distance, are unchecked. About a fifth of the library was added after this comparison: most of its magnets, ordered alloys and semimetals, every crystal of over 24 atoms, and those with Pr, Nd or a noble gas.", "properties": {"work of separation": {"bar": "missed, with an error in a change of 1.18 J/m², against a bar of 0.45 and 1.44 for predicting no change", "least_change_taken_as_resolved": "1.45 J/m²"}, "contact potential": {"bar": "missed, with an error in a change of 0.41 eV, against a bar of 0.30 and 0.82 for predicting no change", "least_change_taken_as_resolved": "0.45 eV"}}}, "warnings": ["Nothing tests how far the two crystals would react in time, or whether this interface could be grown. Other faces, endings or oxygen contents can give very different values."], "caution": "Some of these results are doubtful; see the notes after them.", "substrate": {"formula": "CuS2", "space_group": "Pa-3", "lattice_lengths_A": [5.761, 5.761, 5.761], "face": "(100)", "cells_in_the_ending": 1, "outer_planes_before_relaxing": "S₂, Cu₂ at 0.6 Å, S₂ at 1.2 Å, S₂ at 2.9 Å", "on_the_relaxed_bare_face": "each element's outermost atom lies at a depth of 0.0 Å for S and 0.7 Å for Cu", "bare_work_function_eV": 5.33}, "film": {"formula": "TaNi2", "space_group": "I4/mmm", "lattice_lengths_A": [3.135, 3.135, 7.807], "face": "(001)", "cells_in_the_ending": 1, "outer_planes_before_relaxing": "Ni, Ta at 1.3 Å, Ni at 2.6 Å", "on_the_relaxed_bare_face": "each element's outermost atom lies at a depth of 0.0 Å for Ni and 1.2 Å for Ta", "note": "The lattice lengths are the unstrained crystal's, and the bare levels the strained film's.", "bare_work_function_eV": 5.22}, "fit": "13 cells of TaNi₂(001) on 4 of CuS₂(100), with [320] along [010], in 132.7 Å² and 213 atoms; the film is strained by +1.9% and +1.9% in the plane and −1.1% along its normal", "values": {"work_of_separation_J_per_m2": 3.48, "shortest_distance_across_A": 2.15, "contact_potential_eV": -0.11}, "standard_errors": {}, "definitions": {"work_of_separation_J_per_m2": "The energy to part the interface into two relaxed slabs, with the film still strained.", "shortest_distance_across_A": "The shortest distance between an atom of the substrate and one of the film.", "contact_potential_eV": "The film's work function less the substrate's, on the bare faces that join."}, "search": ["the learned potential PET-MAD, with D3's dispersion, relaxed 32 placings, and has a work of separation of 3.68 J/m² for this one", "CuS₂ ends, before relaxing and in one cell of its face, in S₂, Cu₂ at 0.6 Å, S₂ at 1.2 Å, S₂ at 2.9 Å", "TaNi₂ ends, before relaxing and in one cell of its face, in Ni, Ta at 1.3 Å, Ni at 2.6 Å"], "other_endings": [], "bonding": "shortest distance across 2.15 Å (Ni–S, the film's atom first); contacts within 1.17 times their covalent radii and 0.7 Å of both atoms' shortest: Ni–S 26.4 per nm² at 2.15–2.63 Å, Ta–S 12.8 per nm² at 2.41–2.81 Å, Ni–Cu 2.3 per nm² at 2.63–2.81 Å", "structure": {"cell_A": [[11.521, 0.0, 0.0], [0.0, 11.521, 0.0], [0.0, 0.0, 35.84]], "symbols": "S S Cu Cu S S S S Cu Cu S S S S Cu Cu S S S S Cu Cu S S S S Cu Cu S S S S Cu Cu S S S S Cu Cu S S S S Cu Cu S S S S Cu Cu S S S S Cu Cu S S S S Cu Cu S S S S Cu Cu S S S S Cu Cu S S S S Cu Cu S S S S Cu Cu S S S S Cu Cu S S Ni Ta Ni Ni Ta Ni Ni Ta Ni Ni Ta Ni Ni Ta Ni Ni Ta Ni Ni Ta Ni Ni Ta Ni Ni Ta Ni Ni Ta Ni Ni Ta Ni Ni Ta Ni Ni Ta Ni Ni Ta Ni Ni Ta Ni Ni Ta Ni Ni Ta Ni Ni Ta Ni Ni Ta Ni Ni Ta Ni Ni Ta Ni Ni Ta Ni Ni Ta Ni Ni Ta Ni Ni Ta Ni Ni Ta Ni Ni Ta Ni Ni Ta Ni Ni Ta Ni Ni Ta Ni Ni Ta Ni Ni Ta Ni Ni Ta Ni Ni Ta Ni Ni Ta Ni Ni Ta Ni Ni Ta Ni Ni Ta Ni Ni Ta Ni", "substrate_atoms": 96, "positions_from_the_learned_potential_A": [[3.49, 3.61, 6.93], [5.15, 0.73, 6.92], [11.41, 2.95, 7.72], [2.98, 0.07, 7.72], [2.28, 2.37, 7.99], [0.6, 5.25, 7.99], [3.48, 5.16, 9.9], [5.16, 2.27, 9.9], [0.02, 11.52, 10.4], [2.85, 2.88, 10.4], [2.29, 0.59, 11.02], [0.59, 3.47, 11.02], [3.49, 3.44, 12.66], [5.26, 0.63, 12.76], [11.46, 2.86, 13.19], [2.88, 11.51, 13.28], [2.33, 2.25, 13.86], [0.56, 5.16, 14.01], [3.49, 5.11, 15.4], [4.3, 2.17, 17.57], [11.15, 0.27, 16.0], [3.28, 2.94, 15.75], [0.46, 1.47, 17.87], [1.56, 4.38, 17.64], [3.49, 9.37, 6.93], [5.15, 6.49, 6.92], [11.41, 8.71, 7.72], [2.98, 5.83, 7.72], [2.28, 8.13, 7.99], [0.6, 11.01, 7.99], [3.48, 10.92, 9.9], [5.16, 8.03, 9.9], [0.02, 5.76, 10.4], [2.85, 8.64, 10.4], [2.29, 6.35, 11.02], [0.59, 9.23, 11.02], [3.34, 9.25, 12.7], [5.27, 6.36, 12.64], [0.07, 8.67, 13.25], [2.91, 5.76, 13.29], [2.23, 8.07, 13.97], [0.43, 10.91, 14.06], [3.31, 11.18, 15.49], [5.41, 8.21, 15.38], [11.28, 4.56, 16.09], [3.22, 8.92, 15.93], [3.4, 7.24, 17.65], [1.62, 10.04, 17.81], [9.25, 3.61, 6.93], [10.91, 0.73, 6.92], [5.65, 2.95, 7.72], [8.74, 0.07, 7.72], [8.04, 2.37, 7.99], [6.36, 5.25, 7.99], [9.24, 5.16, 9.9], [10.92, 2.27, 9.9], [5.79, 11.52, 10.4], [8.61, 2.88, 10.4], [8.05, 0.59, 11.02], [6.35, 3.47, 11.02], [9.15, 3.52, 12.77], [10.87, 0.51, 12.74], [5.77, 2.9, 13.16], [8.63, 0.01, 13.18], [7.92, 2.27, 13.88], [6.43, 5.2, 13.86], [9.59, 4.65, 17.7], [10.96, 2.45, 15.37], [5.37, 10.45, 15.77], [8.88, 2.08, 15.84], [7.81, 1.98, 17.76], [6.07, 5.02, 17.66], [9.25, 9.37, 6.93], [10.91, 6.49, 6.92], [5.65, 8.71, 7.72], [8.74, 5.83, 7.72], [8.04, 8.13, 7.99], [6.36, 11.01, 7.99], [9.24, 10.92, 9.9], [10.92, 8.03, 9.9], [5.79, 5.76, 10.4], [8.61, 8.64, 10.4], [8.05, 6.35, 11.02], [6.35, 9.23, 11.02], [9.33, 9.2, 13.02], [10.93, 6.38, 12.86], [5.63, 8.66, 13.17], [8.65, 5.79, 13.23], [8.44, 7.89, 14.31], [6.46, 10.89, 13.84], [9.65, 10.49, 17.37], [11.29, 7.32, 17.66], [5.47, 6.01, 15.73], [9.55, 7.93, 16.21], [7.71, 7.82, 17.7], [6.02, 10.71, 17.88], [5.61, 7.34, 28.92], [6.06, 5.12, 27.73], [5.62, 7.34, 26.4], [6.06, 5.13, 25.14], [5.62, 7.35, 23.85], [5.17, 9.55, 22.58], [5.65, 7.35, 21.31], [6.01, 5.14, 20.09], [5.6, 7.32, 18.68], [10.04, 8.22, 28.92], [10.49, 6.01, 27.73], [10.05, 8.23, 26.4], [10.49, 6.02, 25.14], [10.05, 8.23, 23.85], [9.63, 10.45, 22.66], [10.17, 8.13, 21.22], [10.48, 6.0, 19.7], [9.87, 8.56, 18.69], [7.38, 10.0, 28.92], [7.83, 7.78, 27.73], [7.39, 10.0, 26.4], [7.83, 7.79, 25.14], [7.39, 10.0, 23.85], [6.86, 0.71, 22.52], [7.4, 10.06, 21.3], [7.84, 7.77, 20.12], [7.81, 9.89, 18.69], [2.95, 9.11, 28.92], [3.4, 6.9, 27.73], [2.96, 9.12, 26.4], [3.4, 6.9, 25.14], [2.96, 9.12, 23.85], [2.5, 11.38, 22.56], [2.95, 9.25, 21.23], [3.46, 6.95, 20.1], [3.31, 9.12, 18.75], [0.29, 10.88, 28.92], [0.74, 8.67, 27.73], [0.3, 10.89, 26.4], [0.74, 8.67, 25.14], [0.3, 10.89, 23.85], [11.34, 1.58, 22.61], [0.37, 10.79, 21.26], [0.77, 8.63, 19.76], [11.43, 11.01, 18.67], [9.16, 1.13, 28.92], [9.6, 10.44, 27.73], [9.16, 1.14, 26.4], [9.61, 10.45, 25.14], [9.16, 1.14, 23.85], [8.74, 3.37, 22.54], [9.02, 1.22, 21.24], [9.63, 10.44, 20.26], [9.35, 0.79, 18.7], [6.5, 2.91, 28.92], [6.94, 0.69, 27.73], [6.5, 2.91, 26.4], [6.95, 0.7, 25.14], [6.5, 2.91, 23.85], [6.1, 5.11, 22.59], [6.59, 2.9, 21.21], [6.93, 0.71, 19.82], [6.12, 3.02, 18.62], [4.72, 0.25, 28.92], [5.17, 9.55, 27.73], [4.73, 0.25, 26.4], [5.17, 9.56, 25.14], [4.73, 0.26, 23.85], [4.33, 2.45, 22.61], [4.66, 0.19, 21.25], [5.29, 9.61, 20.01], [4.44, 0.32, 18.72], [2.07, 2.02, 28.92], [2.51, 11.33, 27.73], [2.07, 2.03, 26.4], [2.52, 11.33, 25.14], [2.07, 2.03, 23.85], [1.59, 4.26, 22.6], [2.07, 2.06, 21.3], [2.37, 11.34, 19.89], [2.3, 2.31, 18.59], [10.93, 3.79, 28.92], [11.37, 1.58, 27.73], [10.93, 3.8, 26.4], [11.38, 1.58, 25.14], [10.94, 3.8, 23.85], [10.48, 6.0, 22.54], [10.85, 3.89, 21.18], [11.35, 1.59, 20.18], [11.21, 3.51, 18.65], [8.27, 5.57, 28.92], [8.71, 3.35, 27.73], [8.27, 5.57, 26.4], [8.72, 3.36, 25.14], [8.28, 5.57, 23.85], [7.89, 7.78, 22.6], [8.34, 5.48, 21.18], [8.72, 3.33, 19.7], [7.97, 5.76, 18.62], [3.84, 4.68, 28.92], [4.28, 2.46, 27.73], [3.84, 4.69, 26.4], [4.29, 2.47, 25.14], [3.85, 4.69, 23.85], [3.35, 6.96, 22.58], [3.84, 4.7, 21.35], [4.27, 2.45, 20.14], [3.85, 4.63, 18.79], [1.18, 6.45, 28.92], [1.62, 4.24, 27.73], [1.18, 6.46, 26.4], [1.63, 4.24, 25.14], [1.19, 6.46, 23.85], [0.79, 8.65, 22.54], [1.11, 6.49, 21.2], [1.65, 4.29, 20.11], [1.53, 6.38, 18.63]], "relaxed_positions_A": [[3.49, 3.61, 6.93], [5.15, 0.73, 6.92], [11.41, 2.95, 7.72], [2.98, 0.07, 7.72], [2.28, 2.37, 7.99], [0.6, 5.25, 7.99], [3.48, 5.16, 9.9], [5.16, 2.27, 9.9], [0.02, 11.52, 10.4], [2.85, 2.88, 10.4], [2.29, 0.59, 11.02], [0.59, 3.47, 11.02], [3.5, 3.41, 12.63], [5.27, 0.59, 12.75], [11.43, 2.9, 13.16], [2.93, 11.53, 13.26], [2.33, 2.21, 13.82], [0.54, 5.13, 14.03], [3.45, 5.13, 15.33], [4.18, 2.34, 17.58], [11.15, 0.28, 16.07], [3.28, 2.96, 15.68], [0.4, 1.66, 17.88], [1.52, 4.57, 17.72], [3.49, 9.37, 6.93], [5.15, 6.49, 6.92], [11.41, 8.71, 7.72], [2.98, 5.83, 7.72], [2.28, 8.13, 7.99], [0.6, 11.01, 7.99], [3.48, 10.92, 9.9], [5.16, 8.03, 9.9], [0.02, 5.76, 10.4], [2.85, 8.64, 10.4], [2.29, 6.35, 11.02], [0.59, 9.23, 11.02], [3.32, 9.27, 12.68], [5.3, 6.39, 12.62], [0.06, 8.68, 13.28], [2.89, 5.76, 13.24], [2.21, 8.09, 13.94], [0.39, 10.91, 14.11], [3.29, 11.13, 15.48], [5.45, 8.18, 15.36], [11.3, 4.45, 16.13], [3.28, 8.87, 15.9], [3.4, 7.25, 17.62], [1.66, 10.21, 17.94], [9.25, 3.61, 6.93], [10.91, 0.73, 6.92], [5.65, 2.95, 7.72], [8.74, 0.07, 7.72], [8.04, 2.37, 7.99], [6.36, 5.25, 7.99], [9.24, 5.16, 9.9], [10.92, 2.27, 9.9], [5.79, 11.52, 10.4], [8.61, 2.88, 10.4], [8.05, 0.59, 11.02], [6.35, 3.47, 11.02], [9.12, 3.52, 12.75], [10.86, 0.5, 12.74], [5.76, 2.91, 13.18], [8.63, -0.04, 13.18], [7.9, 2.28, 13.87], [6.43, 5.19, 13.85], [9.61, 4.81, 17.72], [10.95, 2.4, 15.29], [5.36, 10.42, 15.79], [8.85, 2.15, 15.84], [7.84, 2.09, 17.79], [6.09, 5.08, 17.72], [9.25, 9.37, 6.93], [10.91, 6.49, 6.92], [5.65, 8.71, 7.72], [8.74, 5.83, 7.72], [8.04, 8.13, 7.99], [6.36, 11.01, 7.99], [9.24, 10.92, 9.9], [10.92, 8.03, 9.9], [5.79, 5.76, 10.4], [8.61, 8.64, 10.4], [8.05, 6.35, 11.02], [6.35, 9.23, 11.02], [9.35, 9.17, 12.98], [10.92, 6.35, 12.87], [5.69, 8.68, 13.17], [8.65, 5.81, 13.24], [8.46, 7.89, 14.34], [6.48, 10.87, 13.85], [9.61, 10.61, 17.49], [11.32, 7.51, 17.71], [5.46, 5.94, 15.74], [9.61, 7.93, 16.23], [7.72, 7.88, 17.73], [5.96, 10.82, 17.9], [5.6, 7.41, 28.97], [6.05, 5.19, 27.79], [5.61, 7.41, 26.46], [6.05, 5.2, 25.2], [5.61, 7.41, 23.91], [5.16, 9.61, 22.63], [5.59, 7.43, 21.37], [6.02, 5.19, 20.15], [5.51, 7.4, 18.8], [10.03, 8.29, 28.97], [10.48, 6.08, 27.79], [10.04, 8.3, 26.46], [10.48, 6.09, 25.2], [10.04, 8.3, 23.91], [9.6, 10.52, 22.69], [10.1, 8.2, 21.28], [10.48, 6.11, 19.73], [9.77, 8.6, 18.77], [7.37, 10.07, 28.97], [7.82, 7.85, 27.79], [7.38, 10.07, 26.46], [7.82, 7.86, 25.2], [7.38, 10.07, 23.91], [6.92, 0.79, 22.58], [7.3, 10.14, 21.35], [7.77, 7.83, 20.2], [7.71, 9.93, 18.79], [2.94, 9.18, 28.97], [3.39, 6.97, 27.79], [2.95, 9.19, 26.46], [3.39, 6.97, 25.2], [2.95, 9.19, 23.91], [2.52, 11.4, 22.62], [2.92, 9.2, 21.32], [3.43, 6.94, 20.16], [3.21, 9.02, 18.83], [0.28, 10.95, 28.97], [0.73, 8.74, 27.79], [0.29, 10.96, 26.46], [0.73, 8.74, 25.2], [0.29, 10.96, 23.91], [11.34, 1.65, 22.68], [0.35, 10.9, 21.35], [0.7, 8.76, 19.86], [11.43, 11.12, 18.79], [9.15, 1.2, 28.97], [9.59, 10.51, 27.79], [9.15, 1.21, 26.46], [9.6, 10.52, 25.2], [9.15, 1.21, 23.91], [8.73, 3.44, 22.62], [9.06, 1.33, 21.3], [9.58, 10.52, 20.3], [9.39, 0.95, 18.8], [6.49, 2.98, 28.97], [6.93, 0.76, 27.79], [6.49, 2.98, 26.46], [6.94, 0.77, 25.2], [6.49, 2.98, 23.91], [6.07, 5.19, 22.65], [6.65, 2.97, 21.26], [6.96, 0.78, 19.88], [6.09, 3.04, 18.7], [4.71, 0.32, 28.97], [5.16, 9.62, 27.79], [4.72, 0.32, 26.46], [5.16, 9.63, 25.2], [4.72, 0.32, 23.91], [4.32, 2.54, 22.7], [4.76, 0.24, 21.33], [5.21, 9.68, 20.0], [4.48, 0.57, 18.83], [2.06, 2.09, 28.97], [2.5, 11.4, 27.79], [2.06, 2.1, 26.46], [2.51, 11.4, 25.2], [2.06, 2.1, 23.91], [1.59, 4.33, 22.65], [2.07, 2.1, 21.4], [2.45, 11.34, 20.0], [2.36, 2.04, 18.84], [10.92, 3.86, 28.97], [11.36, 1.65, 27.79], [10.92, 3.87, 26.46], [11.37, 1.65, 25.2], [10.93, 3.87, 23.91], [10.48, 6.09, 22.61], [10.83, 3.98, 21.25], [11.42, 1.69, 20.23], [11.16, 3.66, 18.76], [8.26, 5.64, 28.97], [8.7, 3.42, 27.79], [8.27, 5.64, 26.46], [8.71, 3.43, 25.2], [8.27, 5.64, 23.91], [7.85, 7.86, 22.66], [8.37, 5.56, 21.26], [8.73, 3.44, 19.75], [7.99, 5.82, 18.76], [3.83, 4.75, 28.97], [4.27, 2.53, 27.79], [3.83, 4.75, 26.46], [4.28, 2.54, 25.2], [3.84, 4.76, 23.91], [3.36, 6.97, 22.66], [3.83, 4.76, 21.41], [4.29, 2.52, 20.3], [3.88, 4.46, 18.86], [1.17, 6.52, 28.97], [1.61, 4.31, 27.79], [1.18, 6.53, 26.46], [1.62, 4.31, 25.2], [1.18, 6.53, 23.91], [0.73, 8.73, 22.59], [1.07, 6.56, 21.26], [1.65, 4.34, 20.13], [1.49, 6.53, 18.74]], "largest_force_eV_per_A": 0.044}, "notes_on_the_results": {"warnings": ["The joined cell has rearranged, moving an atom of S in CuS₂ by 2.4 Å, and another search could end elsewhere.", "The crystals have begun to react or mix, and the values include that. These atoms have lost at least half of their shortest bonds to their own crystal, and are bonded to the other: 12 S of CuS₂ (from S to Ni)."]}, "run_times": ["structure search with the learned potential PET-MAD and D3 (213 atoms): 485 s on 16 vCPUs (Intel Xeon).", "r²SCAN+rVV10 relaxation of a slab in our DFT code, 3 runs (96 to 213 atoms): 42 to 1,190 s each on 16 vCPUs (AMD EPYC).", "r²SCAN+rVV10 single point of a slab in our DFT code (213 atoms): 574 s on 60 vCPUs (AMD EPYC).", "r²SCAN+rVV10 single point of a slab in our DFT code, 2 runs (96 to 117 atoms): 65 to 79 s each on 16 vCPUs (AMD EPYC)."]}